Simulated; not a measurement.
{"fragment": "SiHCH2CHCH2", "formula": "SiC3H6", "face": "PtSi(011)", "about": "Part of a network of reactions for the thermal atomic layer deposition of PtSi on itself. The slab was cut from the crystal at rev-vdW-DF2's lattice (a = 5.657, b = 3.626, c = 5.967 Å), and is 8.2 Å thick, with its lowest 50% of atoms held and Si outermost. In rev-vdW-DF2 it had the lowest surface energy of 37 endings of 9 low-index faces that aren't polar, each in its smallest cell, at chemical potentials midway between those of the film's equilibria with its two neighbouring solids. In rev-vdW-DF2's tests of this slab with Cl, CO and an adatom, a finer k-mesh than the energies' moved an energy of adsorption by up to 0.02 eV (1.4%), and more held layers by 0.11 eV (9.7%), where the percentages are of those energies' mean size.", "method": "Plane-wave PAW DFT. rev-vdW-DF2 made the structures and vibrations, from starts that learned potentials proposed, and r²SCAN+rVV10, optB88-vdW and RPBE are single points on those structures. optB88-vdW is close kin to rev-vdW-DF2, so their agreement shows little, and RPBE has no dispersion, so it binds large fragments too weakly. A star marks what is adsorbed. Each fragment is alone in its cell on a clean face, where a film that grows is crowded and rough. Energies are electronic, with no zero-point energy unless they say so. The slab is Pt48Si48, with its lowest 48 atoms held, in a cell of 1.58 nm² by 25 Å, with a dipole correction. Its k-mesh is 2×2 shifted for structures and 2×2 shifted for energies, which are extrapolated from a Gaussian smearing of 0.2 eV. Each energy had a search for lower electronic states. rev-vdW-DF2's also tested for a magnet, and the other methods have spin only where it found one. Free molecules and solids were relaxed in rev-vdW-DF2 too, in cells and meshes of their own, and each method has one cutoff for them and the slab. Atoms count as bonded within 1.22 times the sum of their covalent radii plus 0.1 Å, and hollows of different stacking aren't told apart. Wavenumbers are with the slab held still, so by the reduced mass the stretch of a bond to one of its atoms is too low, by up to about half where that atom is much the lighter.", "search": "The learned potential PET-MAD relaxed 112 starts, which were made by docking it at random sites. It then tried 64 changes to the lowest. Another learned potential relaxed 144 more starts. DFT relaxed 4 of the proposed structures.", "known_errors": ["Against 9 binding energies of H, O and small molecules on Ru, Rh and Ir, derived from measurements, the mean absolute error was 0.33 eV (29% of the mean size) in rev-vdW-DF2, 0.49 (43%) in r²SCAN+rVV10, 0.33 (29%) in optB88-vdW and 0.29 (25%) in RPBE. In rev-vdW-DF2, all of them were too strong. RPBE's error is mostly that of NH₃ and two alkanes, which it binds too weakly or not at all. In rev-vdW-DF2, 7 differences between them of over 0.2 eV (0.61 on average) were 25% off, and 100% had the right sign. So rev-vdW-DF2 missed our pass mark (0.2 eV and 25%, with differences under 50% off and 85% right in sign). Trends between faces are barely tested. No measured case had a halogen, a precursor or a large ligand, or was on Mo or a compound.", "A random 75 early fragments were searched again, about three times as hard and from another seed. In rev-vdW-DF2 that found a state over 0.1 eV lower (3% of a mean formation energy) in 6 of them, by at most 0.8 eV. The larger ones among them had had about 50 to 65 starts on PET-MAD, where later ones have 112."], "first_starts_that_became_something_else_on_PET-MAD": {"cyclo[CH(CH2)CH2SiH]*": 3, "CH2CHCH2* + SiH*": 1, "CH2CHCH2* + H* + Si*": 1, "SiCH2CHCH2* + H*": 1, "others": 1}, "formation_energy_eV": {"reaction": "3 CH4(g) + SiH4(g) → SiHCH2CHCH2* + 5 H2(g)", "rev-vdW-DF2": 1.15, "r²SCAN+rVV10": 1.21, "optB88-vdW": 1.22, "RPBE": 2.45, "range": "1.30 eV, 86% of their mean size (0.07 eV without RPBE)", "signs": "agree"}, "in_rev-vdW-DF2": {"bonded": "C to 1 Si (×2); Si to 1 Pt and 1 Si", "bonds_to_the_slab_Å": {"C1–Si(s)": [1.93], "C4–Si(s)": [1.96], "Si9–Si(s)": [2.46], "Si9–Pt(s)": [2.48]}, "own_bonds_Å": {"C1–C4": 1.55, "C4–C6": 1.54, "C6–Si9": 1.94, "Si9–H10": 1.5}, "bader_charge_e": -0.67, "bader_charges_e": {"C1": -0.63, "C4": -0.55, "C6": -0.63, "Si9": 1.69}, "work_function_eV": {"clean": 5.07, "with_it": 4.62}, "d_band_centre_of_the_bonded_atoms_when_clean_eV": -3.52, "largest_move_of_a_slab_atom_Å": 0.75, "poses_and_their_eV_above_it_on_the_structures_mesh": [["C to 1 Si (×2); Si to 1 Pt and 1 Si", 0.0], ["C to 1 Si (×2); Si to 2 Pt", 0.04], ["C to 1 Si (×2); Si to 2 Pt and 1 Si", 0.26], ["C to 1 Pt; C to 1 Si; Si to 1 Pt and 1 Si", 0.45]], "structure_Å": "C1 0.00 0.00 1.78; H2 0.42 -0.89 2.27; H3 -0.96 0.23 2.28; C4 1.00 1.19 1.88; H5 0.74 1.82 2.75; C6 2.45 0.70 2.00; H7 2.52 -0.31 1.57; H8 2.74 0.61 3.07; Si9 3.88 1.69 1.14; H10 4.67 2.46 2.16; Si(s) -0.47 -0.37 -0.04; Si(s) 0.82 2.28 0.26; Pt(s) 2.91 3.11 -0.65; Si(s) 5.35 0.08 0.01"}, "run_times": ["a search for a fragment's poses with the learned potential PET-MAD (106 atoms): 443 s on 16 vCPUs (AMD EPYC).", "relaxations with a learned potential, and not DFT (106 atoms): 22 s on one shared H100.", "rev-vdW-DF2 relaxation of a slab, 5 runs (96 to 106 atoms): 43 to 538 s each on 16 vCPUs (AMD EPYC, Intel Xeon).", "rev-vdW-DF2 single point on a slab, with a search for lower electronic states, 4 runs (96 to 106 atoms): 25 to 324 s each on 16 vCPUs (AMD EPYC).", "r²SCAN+rVV10 single point on a slab, with a search for lower electronic states, 2 runs (96 to 106 atoms): 137 to 484 s each on 16 vCPUs (AMD EPYC, Intel Xeon).", "optB88-vdW single point on a slab, with a search for lower electronic states, 2 runs (96 to 106 atoms): 42 to 111 s each on 16 vCPUs (AMD EPYC, Intel Xeon).", "RPBE single point on a slab, with a search for lower electronic states, 2 runs (96 to 106 atoms): 25 to 45 s each on 16 vCPUs (AMD EPYC).", "rev-vdW-DF2 force constants of an adsorbate by finite differences in the DFT code, 2 runs (106 atoms): 625 to 999 s each on 16 vCPUs (AMD EPYC, Intel Xeon)."]}